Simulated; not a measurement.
{"material": "amorphous As₅Se₉₅", "family": "selector and phase-change alloys", "design": {"base": "Se", "second": "As", "second_percent": 5, "third": null, "third_percent": 0, "fourth": null, "fourth_percent": 0}, "nominal_atomic_percent": {"As": 5.0, "Se": 95.0}, "method": "One cell of this glass, which learned potentials quenched from the melt and DFT then relaxed. One cell's values scatter about the glass's. The melts were cooled under a load, which was chosen to bring six trial glasses near their measured densities. So fast a quench leaves more disorder than a real glass has, and the composition may really crystallise or unmix. VASP then calculated the cells in r²SCAN+rVV10 at one k-point, without spin. A cell counts as relaxed if no force is over 0.15 eV/Å. A learned potential proposes how the ions follow a strain or a field, and directions in which it slides are pinned. That can leave one cell's modulus a fifth too high. The moduli are Voigt's averages, an upper bound. Neighbours are counted within 0.4 Å of the sum of their covalent radii but not across four-membered rings, and their means are over the atoms. The mean bond length averages each kind of bond's median. The formation energy is from the elements' crystals and molecules, whose runs had their own cutoff and k-meshes, with no correction. The electrons' responses are plain r²SCAN's. The spectrum is of independent electrons on a finer mesh, with the empty bands raised by HSE06's shift. Tauc's line is fitted where α is 100,000 to 400,000 per cm. The index is at 1550 nm, from that spectrum alone. The index leaves out the defects' absorption, below the Tauc gap or under 0.25 eV in r²SCAN. A nearly gapless cell's index can be a fifth from the others'.", "check_against_measurements": {"summary": "Against measurements on chalcogenide films and glasses, this method's mean error, and its root-mean-square error in a change, were: density 3% low and 4% (32 cases, and 1 with no value); Young's modulus 14% low and 20% (32 cases); index 7% high and 11% (18 cases); dielectric constant κ 4% high and 24% (8 cases, and 2 with no value); Tauc gap 22% low and 29% (27 cases). Over amorphous materials of all sorts, they were 1% high and 2% for 50 bond lengths, and 1% high and 13% for 53 coordination numbers. Between like materials the Tauc gap did no better than predicting no change. There were too few cases to judge dielectric constant κ. No formation energy or thermal conductivity was compared.", "properties": {"density": {"bar": "met", "least_change_taken_as_resolved": "10%"}, "Young's modulus": {"bar": "missed, with an error in a change of 20%, against a bar of 13% and 44% for predicting no change", "least_change_taken_as_resolved": "22%"}, "refractive index": {"bar": "missed, with an error in a change of 11%, against a bar of 3.5% and 22% for predicting no change", "least_change_taken_as_resolved": "13%"}, "mean bond length": {"bar": "missed, with an error in a change of 2.7% among films, against a bar of 2% and 22% for predicting no change", "least_change_taken_as_resolved": "4%"}, "mean coordination number": {"bar": "missed, with an error in a change of 13% (15% among films), against a bar of 10% and 69% for predicting no change", "least_change_taken_as_resolved": "17%"}}, "failed": {"Tauc gap, between like materials": "an error in a change of 29%, against a bar of 9% and 24% for predicting no change"}}, "atoms_in_the_cell": {"As": 4, "Se": 94}, "density_g_per_cm3": 4.217, "youngs_modulus_gpa": 12.308, "mean_coordination": 2.041, "mean_bond_length_angstrom": 2.361, "formation_energy_ev_per_atom": 0.082, "bulk_modulus_gpa": 11.341, "shear_modulus_gpa": 4.665, "failures": [], "structure_from_the_learned_potential": {"cubic_cell_side_angstrom": 14.505, "positions_angstrom": {"As": [[3.728, 1.015, 8.788], [8.682, 1.758, 4.838], [2.046, 5.861, 3.255], [6.966, 8.171, 1.989]], "Se": [[1.489, 0.372, 5.887], [6.03, 5.555, 14.145], [2.717, 11.03, 0.134], [8.948, 4.121, 4.545], [14.303, 0.218, 7.527], [4.677, 11.795, 13.843], [0.186, 8.527, 14.464], [2.227, 8.931, 13.482], [3.993, 0.733, 3.27], [4.984, 7.185, 1.059], [0.88, 12.178, 11.739], [9.92, 2.334, 12.165], [6.44, 1.546, 5.757], [1.977, 9.189, 3.77], [1.339, 10.567, 5.585], [1.979, 14.126, 12.583], [8.736, 7.577, 11.569], [8.227, 10.897, 11.115], [1.444, 9.088, 7.409], [13.364, 5.751, 2.118], [12.396, 7.613, 11.738], [12.755, 0.534, 11.247], [2.51, 6.994, 10.207], [12.927, 6.878, 7.723], [2.155, 5.152, 8.887], [7.585, 14.055, 8.997], [9.403, 7.286, 9.332], [3.52, 2.758, 14.272], [7.405, 14.251, 14.173], [11.002, 14.244, 14.484], [4.53, 9.673, 8.289], [5.701, 12.363, 6.257], [1.346, 3.571, 2.849], [7.532, 13.164, 11.147], [12.711, 4.683, 0.16], [2.035, 3.357, 10.426], [13.283, 3.181, 9.269], [1.628, 11.979, 9.56], [9.621, 10.149, 2.736], [4.246, 8.788, 4.301], [5.375, 13.415, 8.389], [7.454, 9.25, 14.408], [0.034, 4.192, 5.84], [4.663, 10.452, 10.438], [9.697, 2.829, 9.892], [14.377, 12.457, 8.054], [10.925, 3.369, 1.013], [4.221, 4.649, 13.003], [8.035, 5.617, 8.387], [11.221, 13.99, 9.709], [6.828, 6.906, 5.001], [14.413, 3.592, 11.344], [9.762, 12.438, 5.636], [14.106, 12.507, 2.245], [10.097, 1.663, 6.761], [11.365, 4.464, 9.419], [5.419, 2.588, 9.24], [12.814, 13.653, 13.11], [8.016, 3.213, 13.209], [1.395, 3.448, 0.482], [13.173, 9.169, 3.194], [6.403, 6.944, 7.314], [11.67, 11.729, 9.964], [11.941, 9.562, 5.268], [10.416, 11.214, 11.885], [11.831, 7.624, 2.121], [11.017, 13.603, 4.084], [7.968, 4.223, 2.346], [7.518, 0.358, 1.915], [5.793, 13.77, 3.105], [12.252, 4.182, 5.115], [11.768, 1.268, 1.603], [5.541, 5.011, 4.339], [6.488, 10.334, 7.119], [13.268, 12.737, 4.385], [8.809, 6.089, 1.3], [5.328, 8.49, 11.803], [5.506, 10.138, 2.863], [11.213, 7.585, 6.108], [6.4, 1.513, 12.982], [8.19, 11.231, 4.292], [13.858, 8.827, 8.497], [4.91, 6.769, 10.377], [11.89, 1.894, 5.227], [9.001, 10.942, 0.644], [5.9, 3.462, 7.032], [2.792, 14.401, 1.343], [10.545, 6.601, 12.757], [3.041, 1.94, 6.702], [13.011, 9.445, 13.05], [4.145, 13.548, 12.129], [0.536, 0.163, 1.733], [3.421, 5.53, 5.211], [0.405, 6.341, 4.991]]}}, "structure_relaxed_by_dft": {"cubic_cell_side_angstrom": 14.488, "positions_angstrom": {"As": [[3.767, 1.029, 8.78], [9.042, 1.915, 4.929], [2.281, 5.718, 3.299], [6.927, 8.163, 2.015]], "Se": [[1.622, 0.251, 5.879], [6.184, 5.358, 14.201], [2.862, 10.877, 0.045], [9.253, 4.303, 4.802], [14.401, 0.252, 7.515], [4.719, 11.755, 13.575], [0.121, 8.602, 14.44], [2.167, 8.854, 13.364], [3.899, 0.547, 3.291], [5.081, 7.223, 0.79], [0.883, 12.085, 11.689], [9.895, 2.085, 12.13], [6.815, 1.498, 5.885], [1.832, 9.133, 3.732], [1.165, 10.527, 5.528], [1.891, 14.081, 12.542], [8.605, 7.689, 11.585], [8.097, 10.922, 11.304], [1.232, 9.032, 7.347], [13.479, 5.776, 2.148], [12.308, 7.669, 11.699], [12.659, 0.499, 10.961], [2.51, 6.987, 10.264], [12.673, 6.827, 7.462], [2.08, 5.222, 8.86], [7.626, 13.998, 9.16], [9.247, 7.641, 9.329], [3.52, 2.689, 14.276], [7.443, 14.115, 14.422], [11.034, 14.373, 14.335], [4.361, 9.634, 8.308], [5.627, 12.396, 6.391], [1.405, 3.489, 2.849], [7.442, 13.197, 11.345], [12.781, 4.84, 0.122], [1.913, 3.337, 10.308], [13.046, 3.23, 9.025], [1.625, 11.925, 9.511], [9.618, 10.173, 2.832], [4.039, 8.551, 4.367], [5.4, 13.385, 8.549], [7.366, 9.427, 0.022], [0.252, 4.303, 5.924], [4.581, 10.503, 10.427], [9.533, 2.771, 9.916], [14.344, 12.477, 8.055], [11.004, 3.533, 0.962], [4.35, 4.504, 13.0], [8.139, 5.813, 8.33], [11.043, 13.859, 9.547], [6.813, 6.906, 4.96], [14.226, 3.468, 11.112], [9.545, 12.797, 5.424], [14.02, 12.477, 2.198], [10.56, 1.548, 6.754], [11.136, 4.455, 9.485], [5.506, 2.567, 9.266], [12.792, 13.707, 12.902], [8.18, 3.032, 13.433], [1.408, 3.464, 0.487], [13.057, 9.338, 3.097], [6.321, 6.886, 7.252], [11.5, 11.616, 9.936], [11.894, 9.719, 5.268], [10.334, 11.247, 11.942], [11.855, 7.593, 2.193], [10.794, 13.68, 3.714], [8.15, 4.309, 2.638], [7.441, 0.236, 2.192], [5.685, 13.529, 3.198], [12.418, 4.262, 5.268], [11.897, 1.394, 1.438], [5.689, 4.93, 4.166], [6.316, 10.28, 7.143], [13.022, 12.861, 4.255], [8.993, 6.005, 1.313], [5.198, 8.573, 11.876], [5.352, 9.925, 2.981], [10.966, 7.788, 5.981], [6.46, 1.435, 13.254], [8.096, 11.157, 4.324], [13.622, 8.73, 8.371], [4.919, 6.816, 10.456], [12.226, 1.95, 5.14], [9.064, 11.01, 0.733], [6.065, 3.379, 7.073], [2.776, 14.234, 1.32], [10.452, 6.664, 12.714], [3.21, 1.839, 6.614], [12.945, 9.502, 13.018], [4.077, 13.652, 12.013], [0.513, 0.111, 1.62], [3.584, 5.139, 5.242], [0.594, 6.407, 4.934]]}}, "run_times": ["melt and quench on a learned NEP in LAMMPS, and an anneal on PET-MAD-S 1.6, 6 runs (97 to 101 atoms): 695 to 1,061 s each on 4 vCPUs (AMD EPYC, Intel Xeon).", "r²SCAN+rVV10 relaxation in VASP, 6 runs (97 to 101 atoms): 593 to 2,149 s each on 16 vCPUs (AMD EPYC, Intel Xeon).", "r²SCAN response to a field in VASP, with no result: 86 s on 16 vCPUs (AMD EPYC).", "r²SCAN+rVV10 elastic constants in VASP, 6 runs (97 to 101 atoms): 601 to 984 s each on 16 vCPUs (AMD EPYC, Intel Xeon).", "HSE06 levels in VASP, 4 runs (97 to 101 atoms): 162 to 250 s each on 16 vCPUs (AMD EPYC).", "r²SCAN optical spectrum in VASP, 4 runs (97 to 101 atoms): 402 to 735 s each on 16 vCPUs (AMD EPYC, Intel Xeon).", "r²SCAN response to a field in VASP, 3 runs (97 to 101 atoms): 1,204 to 2,682 s each on 16 vCPUs (AMD EPYC, Intel Xeon).", "r²SCAN+rVV10 force constants in VASP, with no result: 248 s on 16 vCPUs (AMD EPYC).", "r²SCAN+rVV10 force constants in VASP, 2 runs (97 to 101 atoms): 456 to 693 s each on 16 vCPUs (AMD EPYC)."]}